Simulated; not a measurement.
{"title": "A matched pair for the selective deposition of Mo: MoO₂Cl₂, with no inhibitor, on oxidised TiN and on HfO₂", "precursor": "MoO₂Cl₂ [dichlorodioxomolybdenum]", "co-reactant": "H₂ [hydrogen]", "series": ["Selective deposition: MoO₂Cl₂ [dichlorodioxomolybdenum], with no inhibitor, on two surfaces. The first is each member in turn, and the second is amorphous HfO₂ with 6.7 OH per nm²"], "method": "Plane-wave PAW DFT, on periodic slabs. Learned potentials quenched any glass and proposed the poses and paths, and r²SCAN+rVV10 refined the lowest, so it gives the structures, bond lengths and charges. The other functionals' energies are single points on those structures, with hybrids only where the slab has a gap. A lower pose or path may exist, and only a few sorts of first reaction were searched.", "known_errors": "Such calculations failed our test of whether they predict a measured selectivity. A kinetic rule, which we fixed beforehand, turned their energies into a call of growth on one surface, on the other, or with no selectivity. It was right for 22 of 50 published cases (44%), where always saying “no selectivity” is right for 25. Of the 25 selective cases it got 6 and had 3 backwards, and it called 9 of the other 25 selective. Where all the functionals agreed it was right for 19 of 38. On 24 further cases it got 11, as does that same guess. This tests the slabs, the energies and that rule together, and says nothing of any one energy's accuracy. The simpler comparisons of rates that are given here weren't tested themselves, and neither they nor the methods' agreement should be read as a forecast of whether or where a film grows. Each surface is one small, ideal patch, which is taken to stay as it is. A rate is that of the most reactive site that was found, however scarce, so a face with few such sites can seem as reactive as one with many. Steps, grain boundaries, dirt, later reactions, the precursor's decomposition in the gas and the growth of nuclei are left out, so a ratio of first steps' rates isn't a film's selectivity. This method's transition states missed our check against measurements: r²SCAN+rVV10 put 18 of 19, mostly of small molecules on silicon and metals, lower against the gas than experiments do, and was off by 0.38 eV on average (76% of their mean size, or 3.7 decades in a rate at 250 °C), and rev-vdW-DF2 by 0.30 eV (59%). A second check judged r²SCAN+rVV10's mean errors by pass marks that we fixed beforehand. Its measurements are mostly of small molecules, and its desorptions mostly of weakly bound ones, near 200 K. The 55 free-energy barriers to desorption from metals were 22% off, mostly too high, which passes, but is no better than guessing one value for all (rev-vdW-DF2 was 30% off, mostly too low, and misses). Without Au and Ag r²SCAN+rVV10's error is 32%, which would miss. The 31 on bare oxides and graphite were 18% off, which passes (rev-vdW-DF2 was 29% off, and misses). The 20 prefactors of desorption were 1.5 decades off, mostly too high, which only just passes, but is no better than guessing one value for all. The 16 free-energy barriers to a first reaction on metals were 26% off, mostly too low, which misses (rev-vdW-DF2 was 26% off, mostly too low, and misses). The 14 free-energy barriers to a layer's decomposition on metals were 51% off, mostly too high, which misses, and is no better than guessing one value for all (rev-vdW-DF2 was 50% off, and misses). The worst was four times too high, in a perfect layer that left its fragments no free site, and 3 more layers gave no value. The 10 chances that a precursor reacts at a collision were 4.2 decades off, too high in 8, which misses, and is no better than guessing one value for all (rev-vdW-DF2 was 4.0 decades off, too high in 8, and misses). About half of those references are our estimates from the dose that saturates a face, whereas the calculation is for its best site. The 12 chances that H₂ or CH₄ reacts at a collision with a metal were 1.6 decades off, too high in 12, which passes (rev-vdW-DF2 was 1.0 decades off, too high in 10, and passes). The 43 full layers' densities were 27% off, which misses. On metals the outcome was right for 42 of 43 molecules that react on heating, and 18 of 27 that leave whole, which misses. Another 5 of its slowest cases hadn't ended. No rate was checked for a precursor of Mo, Ru or Hf, on a native oxide, or for any precursor on a layer. Our oxidised TiN ends in a closed, ordered layer, in which each O is bonded to three Ti, with no terminal OH or open Ti. In r²SCAN+rVV10 at 250 °C, eight inhibitors reacted 3 to 26 decades more slowly on it than on our amorphous TiO₂, so a real, disordered oxide on TiN may be far more reactive.", "definitions": "Energies are electronic ones, in eV, with no zero-point term. A binding energy, a top and a reaction energy count from the surface and the molecule apart, and are negative where they lie lower. A reaction's top is its highest saddle, or what stands in for one, and its products may lie higher still. Its barrier is that top above the whole molecule's bound state, as it's given. No barrier was searched between that state and the gas or a path's start, so the desorption barrier is taken as the binding's size. A reaction's values are those of the site where its path was followed, and its product may lie lower at another. A table of the fastest reaction's rates takes each method's own fastest at each temperature. A star marks what is bound to the surface, and ·H a molecule or ligand that has taken up a hydrogen.", "rates": {"about": "Rates are by transition-state theory, from each named method's energies on r²SCAN+rVV10's structures, with a value for each temperature. The spread is the range of the methods' logarithms. rev-vdW-DF2 and optB88-vdW are close kin, so their agreement shows little. Gases are ideal, with their translation, rigid rotation, symmetry number and spin. Calculated vibrations are r²SCAN+rVV10's harmonic ones, of the whole molecule and of the surface's light atoms that it engages. A small imaginary one counts as real, and any under 50 cm⁻¹ is raised to that. Estimated vibrations come from a rule of ours, which turns a gas's rigid motions into soft vibrations and is fitted to calculated ones, so their prefactors are only typical ones. On 919 calculated states, most of them outside that fit, it misses the free energy's thermal part by 12% on average (about 13-fold in a rate at 280 °C), and by far more with bulky ligands, so it's shifted to match a like calculated state where there is one. Where H₂ meets a precursor's fragment, the estimate for a top or an added product is instead the median of the like calculated ones, which misses those by 7% on average. Every site is taken to cover 0.2 nm², to match the calculated one, to ignore its neighbours and to trap each molecule that strikes it while it's empty. Desorption follows from that by detailed balance. “At once” marks a constant over kT/h, about 10¹³ s⁻¹, where this theory fails and no spread is given. A reaction's rate is how fast an unreacted site is converted for good, if that were its only reaction. A product can fall back until its by-product leaves, or until a further step uses it up, which is assumed to take a second. Only the time that a site spends unreacted is counted, so a rate can exceed that step's. The rate includes the wait for a molecule, so it can't exceed the collisions, and methods that all reach that limit may still differ on the barrier. Tunnelling, other conformers and a weakly bound molecule's free gliding are left out, so the spread isn't the whole error. These are single steps on an ideal face, and not rates of growth.", "celsius": [250, 400, 550], "pressures_Pa": {"precursor": 10, "co-reactant": 100}}, "surfaces": {"oxidised TiN": {"is": "TiN(111), with a full layer of O in the places of the next N, and H on one O in three", "note": "The full, ordered layer is an idealised ending.", "work_function_eV": {"r²SCAN+rVV10": 3.53}}, "HfO₂": {"is": "amorphous HfO₂ with 6.7 OH per nm²", "note": "This is one patch of 1.2 nm² of one glass, whose sites differ from each other and from other patches'.", "slab's_band_edges_from_the_vacuum_eV": {"r²SCAN+rVV10": {"highest_filled": -5.69}, "HSE06-D3(BJ)": {"highest_filled": -6.39, "lowest_empty": -1.07}}}}, "precursor_on_the_clean_surfaces": {"oxidised TiN": {"cell": "0.93 nm², 112 atoms before the gas, 3×3 k-points and 540 eV", "doubts": ["Some of these results are doubtful; see the notes after them."], "whole_molecule": {"held_by": "its charge, as an ion, with 2 hydrogen bonds between its O and the face's H and 1 hydrogen bond between its Cl and the face's H", "shortest_distances_Å": {"its O to the face's H": 1.49, "its Cl to the face's H": 2.03}, "its_most_stretched_bond": "Mo–Cl, by 4%", "bader_charge_of_the_bound_molecule_e": -0.54, "binding_energy_eV": {"r²SCAN+rVV10": -1.23, "rev-vdW-DF2": -0.96, "optB88-vdW": -1.12, "spread": "0.27 eV (22%)"}, "vibrations": "calculated", "desorption": {"log10_prefactor_per_second_at_400_C": 17.3, "log10_rate_constant_per_second": {"r²SCAN+rVV10": [5.5, 8.1, 9.8], "rev-vdW-DF2": [8.1, 10.1, 11.4], "optB88-vdW": [6.6, 9.0, 10.5], "spread": [2.6, 2.0]}}}, "fastest_reaction_by_r²SCAN+rVV10_at_400_C": {"equation": "O–H* + MoO₂Cl₂ → O–MoO₂Cl* + HCl", "sort": "exchange of its Cl with the face's O–H", "lengths_at_its_top_Å": {"O–H, parting": 1.56, "H–Cl, forming": 1.35, "Mo–O, forming": 1.94}, "barrier_eV": {"r²SCAN+rVV10": 0.9, "rev-vdW-DF2": 0.77, "optB88-vdW": 0.75, "spread": "0.15 eV (17%)"}, "reaction_energy_with_the_by_product_in_the_gas_eV": {"r²SCAN+rVV10": -0.31, "rev-vdW-DF2": -0.23, "optB88-vdW": -0.36, "spread": "0.13 eV (42%)"}, "desorption_barrier_of_the_by_product_eV": {"r²SCAN+rVV10": 0.49, "rev-vdW-DF2": 0.47, "optB88-vdW": 0.51, "spread": "0.04 eV (8%)"}, "vibrations": "calculated", "log10_prefactor_per_second_at_400_C": 12.8}, "log10_rate_of_the_fastest_reaction_per_site_per_second": {"r²SCAN+rVV10": [2.7, 2.0], "rev-vdW-DF2": [0.9, 0.7], "optB88-vdW": [3.0, 2.2, 1.7]}, "other_reactions": [{"equation": "O–H* + MoO₂Cl₂ → O–MoOCl₂(OH)* (one of its paths)", "r²SCAN+rVV10": {"reaction_energy_eV": -1.49}, "notes_on_the_results": {"doubts": ["At 400 °C its product mostly falls back."]}}, {"equation": "O–H* + MoO₂Cl₂ → O–MoOCl₂(OH)* (one of its paths)", "doubts": ["Some of these results are doubtful; see the notes after them."], "r²SCAN+rVV10": {"reaction_energy_eV": -1.69}, "notes_on_the_results": {"doubts": ["At 400 °C its product mostly falls back.", "One of its bonds parts where no saddle was located, so its saddle is that of another stage."]}}], "notes_on_the_results": {"doubts": ["The bound molecule is an ion, with a Bader charge of -0.5 e and no bond to the face. Its periodic images repel it, so a lone one would bind more strongly."]}}, "HfO₂": {"cell": "1.19 nm², 105 atoms before the gas, 1×1 k-points and 540 eV", "doubts": ["Some of these results are doubtful; see the notes after them."], "whole_molecule": {"held_by": "2 bonds between its Mo and the face's O, 1 bond between its O and the face's Hf, 1 hydrogen bond between its Cl and the face's H and 1 hydrogen bond between its O and the face's H", "shortest_distances_Å": {"its Mo to the face's O": 2.07, "its O to the face's Hf": 2.21, "its Cl to the face's H": 2.14}, "its_most_stretched_bond": "Mo–Cl, by 9%", "bader_charge_of_the_bound_molecule_e": -0.22, "binding_energy_eV": {"r²SCAN+rVV10": -1.92, "rev-vdW-DF2": -1.5, "optB88-vdW": -1.7, "HSE06-D3(BJ)": -1.88, "ωB97M-V": -1.86, "spread": "0.42 eV (22%)"}, "vibrations": "calculated", "desorption": {"log10_prefactor_per_second_at_400_C": 18.1, "log10_rate_constant_per_second": {"r²SCAN+rVV10": [0.8, 4.7, 7.1], "rev-vdW-DF2": [4.8, 7.8, 9.7], "optB88-vdW": [3.0, 6.4, 8.5], "HSE06-D3(BJ)": [1.3, 5.0, 7.4], "ωB97M-V": [5.1, 7.5]}}}, "fastest_reaction_by_r²SCAN+rVV10_at_400_C": {"equation": "O–H* + MoO₂Cl₂ → O–MoO₂Cl* + HCl", "doubts": ["Some of these results are doubtful; see the notes after them."], "sort": "exchange of its Cl with the face's O–H", "lengths_at_its_top_Å": {"O–H, parting": 1.37, "H–Cl, forming": 1.44, "Mo–O, forming": 1.89}, "barrier_eV": {"r²SCAN+rVV10": 0.59, "rev-vdW-DF2": 0.48, "optB88-vdW": 0.54, "HSE06-D3(BJ)": 0.46, "ωB97M-V": 0.71, "spread": "0.25 eV (42%)"}, "reaction_energy_with_the_by_product_in_the_gas_eV": {"r²SCAN+rVV10": -1.02, "rev-vdW-DF2": -0.77, "optB88-vdW": -0.89, "HSE06-D3(BJ)": -1.1, "ωB97M-V": -1.01, "spread": "0.33 eV (32%)"}, "the_same_with_the_product_settled_to_a_lower_form_which_the_rates_do_not_use_eV": {"r²SCAN+rVV10": -1.22, "rev-vdW-DF2": -0.93, "optB88-vdW": -1.05, "HSE06-D3(BJ)": -1.31, "ωB97M-V": -1.21, "spread": "0.38 eV (31%)"}, "desorption_barrier_of_the_by_product_eV": {"r²SCAN+rVV10": 0.36, "rev-vdW-DF2": 0.33, "optB88-vdW": 0.36, "HSE06-D3(BJ)": 0.38, "ωB97M-V": 0.28, "spread": "0.10 eV (28%)"}, "vibrations": "calculated", "log10_prefactor_per_second_at_400_C": 12.4, "notes_on_the_results": {"doubts": ["An approximate top stands in for its transition state, so its rate is rough.", "Its top is a saddle that a separate search of ours found, and wasn't converged again here."]}}, "log10_rate_of_the_fastest_reaction_per_site_per_second": {"r²SCAN+rVV10": [4.2, 4.2, 4.1], "rev-vdW-DF2": [4.2, 4.2, 4.0], "optB88-vdW": [4.2, 4.2, 4.1], "HSE06-D3(BJ)": [4.2, 4.2, 4.1], "ωB97M-V": [4.2, 4.2, 4.1], "spread": [0.0, 0.0, 0.1]}, "other_reactions": [{"equation": "MoO₂Cl₂ → MoO₂Cl* + Cl*", "doubts": ["Some of these results are doubtful; see the notes after them."], "r²SCAN+rVV10": {"reaction_energy_eV": -1.87}, "notes_on_the_results": {"doubts": ["At 400 °C its product mostly falls back.", "One of its bonds parts where no saddle was located, so its saddle is that of another stage.", "Its saddle is very loose, or another motion's."]}}, {"equation": "O–H* + MoO₂Cl₂ → O–MoOCl₂(OH)*", "doubts": ["Some of these results are doubtful; see the notes after them."], "r²SCAN+rVV10": {"reaction_energy_eV": -1.96}, "notes_on_the_results": {"doubts": ["At 400 °C its product mostly falls back.", "Its reaction energy is that of a lower form of the product, to which no way was calculated."]}}], "notes_on_the_results": {"doubts": ["D3's coefficients for Mo switch near these structures, by a step of about 0.09 eV for each such atom, so HSE06-D3(BJ)'s values are less sure."]}}}, "co_reactant_on_the_clean_surface": {"oxidised TiN": {"cell": "0.93 nm², 112 atoms before the gas, 3×3 k-points and 540 eV", "whole_molecule": {"held_by": "no bond or hydrogen bond, going by distances", "shortest_distances_Å": {"its H to the face's H": 2.23}, "bader_charge_of_the_bound_molecule_e": 0.0, "binding_energy_eV": {"r²SCAN+rVV10": -0.08, "rev-vdW-DF2": -0.08, "optB88-vdW": -0.1, "spread": "0.02 eV"}, "vibrations": "calculated", "desorption": {"log10_prefactor_per_second_at_400_C": 12.5, "log10_rate_constant_per_second": {"r²SCAN+rVV10": [12.8, 12.8, 12.7], "rev-vdW-DF2": [12.8, 12.8, 12.7], "optB88-vdW": [12.6, 12.6, 12.6], "spread": [0.2, 0.2, 0.1]}}}, "fastest_reaction_by_r²SCAN+rVV10_at_400_C": {"equation": "OH* + H₂ → H* + H₂O", "sort": "condensation of its H–H with the face's O–H group", "lengths_at_its_top_Å": {"H–H, parting": 1.14, "H–O, forming": 1.04, "Ti–H, forming": 1.76}, "barrier_eV": {"r²SCAN+rVV10": 2.64, "rev-vdW-DF2": 2.62, "optB88-vdW": 2.71, "spread": "0.09 eV (3%)"}, "top_eV": {"r²SCAN+rVV10": 2.56, "rev-vdW-DF2": 2.54, "optB88-vdW": 2.6, "spread": "0.06 eV (2%)"}, "reaction_energy_with_the_by_product_in_the_gas_eV": {"r²SCAN+rVV10": 1.66, "rev-vdW-DF2": 1.53, "optB88-vdW": 1.62, "spread": "0.13 eV (8%)"}, "desorption_barrier_of_the_by_product_eV": {"r²SCAN+rVV10": 0.65, "rev-vdW-DF2": 0.59, "optB88-vdW": 0.62, "spread": "0.06 eV (9%)"}, "vibrations": "calculated", "log10_prefactor_per_second_at_400_C": 10.4}, "log10_rate_of_the_fastest_reaction_per_site_per_second": {"r²SCAN+rVV10": [-21.6, -16.0, -12.4], "rev-vdW-DF2": [-21.4, -15.8, -12.2], "optB88-vdW": [-22.0, -16.3, -12.6], "spread": [0.6, 0.5, 0.4]}, "other_reactions": [{"equation": "H₂ → H* + H*", "r²SCAN+rVV10": {"top_eV": 2.7, "reaction_energy_eV": 1.2}, "notes_on_the_results": {"doubts": ["At 400 °C its product mostly falls back."]}}]}}, "co_reactant_on_what_the_precursor_leaves_at_250_C": {"oxidised TiN": {"the_fragment": "It's the product of O–H* + MoO₂Cl₂ → O–MoO₂Cl* + HCl. The fragment is taken as given. By r²SCAN+rVV10 at 250 °C and 10 Pa it forms at 10^2.7 s⁻¹ for each site. ·H₂ marks a ligand that has taken up two hydrogens. An atom that is called the face's may be the fragment's.", "cell": "0.93 nm², 115 atoms before the gas, 3×3 k-points and 540 eV", "doubts": ["Some of these results are doubtful; see the notes after them."], "whole_molecule": {"held_by": "no bond or hydrogen bond, going by distances", "shortest_distances_Å": {"its H to the face's Mo": 2.41}, "bader_charge_of_the_bound_molecule_e": 0.03, "binding_energy_eV": {"r²SCAN+rVV10": -0.11, "rev-vdW-DF2": 0.19, "optB88-vdW": 0.14, "spread": "0.30 eV (273%)"}, "vibrations": "calculated", "desorption": {"log10_rate_constant_per_second": {"r²SCAN+rVV10": ["at once", "at once", "at once"], "rev-vdW-DF2": ["at once", "at once", "at once"], "optB88-vdW": ["at once", "at once", "at once"]}}}, "fastest_reaction_by_r²SCAN+rVV10_at_400_C": {"equation": "MoO₂Cl* + H₂ → MoHO₂* + HCl", "sort": "transfer of its hydrogen to the fragment's Cl", "lengths_at_its_top_Å": {"H–H, parting": 1.46, "H–Cl, forming": 1.34, "Mo–H, forming": 1.77}, "desorption_barrier_of_the_by_product_eV": {"r²SCAN+rVV10": 0.27, "rev-vdW-DF2": 0.28, "optB88-vdW": 0.34, "spread": "0.07 eV (26%)"}, "vibrations": "calculated and estimated", "log10_prefactor_per_second_at_400_C": 11.8}, "other_reactions": [{"equation": "MoO₂Cl* + H₂ → MoHOCl(OH)*", "doubts": ["Some of these results are doubtful; see the notes after them."], "notes_on_the_results": {"doubts": ["At 400 °C its product mostly falls back.", "Bonds changed as its surface was relaxed, so that may differ from its description."]}}, {"equation": "MoO₂Cl* + H₂ → (MoO₂Cl·H₂)*, with its H–H bond parted", "doubts": ["Some of these results are doubtful; see the notes after them."], "notes_on_the_results": {"doubts": ["Its reaction energy is that of a lower form of the product, to which no way was calculated."]}}], "notes_on_the_results": {"doubts": ["One of the face's protons moved to, or well towards, another atom under the bound molecule. The binding includes that, and no barrier to it was searched for."]}}, "HfO₂": {"the_fragment": "It's the product of O–H* + MoO₂Cl₂ → O–MoO₂Cl* + HCl. The fragment is taken as given. By r²SCAN+rVV10 at 250 °C and 10 Pa it forms at 10^4.2 s⁻¹ for each site. That first reaction has doubts of its own. An atom that is called the face's may be the fragment's.", "cell": "1.19 nm², 108 atoms before the gas, 1×1 k-points and 540 eV", "doubts": ["Some of these results are doubtful; see the notes after them."], "whole_molecule": {"held_by": "no bond or hydrogen bond, going by distances", "shortest_distances_Å": {"its H to the face's Hf": 3.26}, "bader_charge_of_the_bound_molecule_e": 0.0, "binding_energy_eV": {"r²SCAN+rVV10": -0.11, "rev-vdW-DF2": -0.09, "optB88-vdW": -0.12, "HSE06-D3(BJ)": -0.13, "ωB97M-V": -0.13, "spread": "0.04 eV (36%)"}, "vibrations": "calculated", "desorption": {"log10_prefactor_per_second_at_400_C": 12.9, "log10_rate_constant_per_second": {"r²SCAN+rVV10": [12.9, 12.9, 12.9], "rev-vdW-DF2": ["at once", 13.1, 13.0], "optB88-vdW": [12.8, 12.9, 12.8], "HSE06-D3(BJ)": [12.7, 12.8, 12.8], "ωB97M-V": [12.7, 12.8, 12.8], "spread": [null, 0.3, 0.2]}}}, "fastest_reaction_by_r²SCAN+rVV10_at_400_C": {"equation": "MoO₂Cl* + H₂ → MoHO₂* + HCl", "sort": "transfer of its hydrogen to the fragment's Cl", "lengths_at_its_top_Å": {"H–H, parting": 0.98, "H–Cl, forming": 1.57, "Mo–H, forming": 1.86}, "desorption_barrier_of_the_by_product_eV": {"r²SCAN+rVV10": 0.41, "rev-vdW-DF2": 0.37, "optB88-vdW": 0.4, "HSE06-D3(BJ)": 0.39, "ωB97M-V": 0.15, "spread": "0.26 eV (63%)"}, "vibrations": "calculated", "log10_prefactor_per_second_at_400_C": 10.5}, "other_reactions": [{"equation": "MoO₂Cl* + H₂ → MoHOCl(OH)*", "notes_on_the_results": {"doubts": ["At 400 °C its product mostly falls back."]}}], "notes_on_the_results": {"doubts": ["D3's coefficients for Mo switch near these structures, by a step of about 0.09 eV for each such atom, so HSE06-D3(BJ)'s values are less sure."]}}}, "comparison": {"about": "These are calculated steps on ideal slabs, and no forecast of whether or where a film grows, even where the methods agree. A rule that we built on such steps called 22 of 50 published cases of selective deposition rightly (44%), where always saying “no selectivity” gets 25. What follows comes from the same states as the rates above. The precursor's uptake is how often an empty site gains it for at least a second. Where the bound molecule stays that long, every collision is assumed to count, less any that a calculated saddle before that state turns back. Otherwise it's the collisions times the chance of its likeliest reaction that leaves its central atom there. It has a range where a product can fall back or carry that atom off, or where the whole molecule, if it ignored its neighbours, would fill most sites but leaves within a second, as the further step that uses that state up takes a second or no time. Where r²SCAN+rVV10 has a by-product leave within that second, its calculated exit is the further step, and gives no range.", "log10_of_the_precursor's_uptake_on_oxidised TiN_over_that_on_HfO₂": {"r²SCAN+rVV10": ["-1.5 to 0.0", "-2.2 to 0.0", "-2.6 to 0.0"], "rev-vdW-DF2": ["-2.8 to 0.0", "-3.2 to 0.0", "-3.3 to 0.1"], "optB88-vdW": ["-1.2 to 0.0", "-1.9 to 0.0", "-2.4 to 0.0"], "spread": [1.3, 0.9]}, "at_400_C": "By r²SCAN+rVV10, on oxidised TiN the precursor is taken up by reacting (O–H* + MoO₂Cl₂ → O–MoO₂Cl* + HCl), at about 10^2 s⁻¹, or at about 10^4 s⁻¹ if the product of another path (O–H* + MoO₂Cl₂ → O–MoOCl₂(OH)* (one of its paths)), which can fall back, is used up at once. On oxidised TiN that reaction may have an easier way than the one that is given, so the rate may be too low. On HfO₂ the precursor is taken up by reacting (O–H* + MoO₂Cl₂ → O–MoO₂Cl* + HCl), at very roughly 10^4 s⁻¹. On HfO₂ the top is approximate, so the rate is rough. Its calculated uptake is left undecided between the two by all 3 methods. It's over 1 s⁻¹ on both by all 3 methods."}}